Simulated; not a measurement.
{"material": "amorphous Fe₇₉B₁₄Co₇", "nominal_atomic_percent": {"B": 14.0, "Co": 7.0, "Fe": 79.0}, "how_its_cells_were_made": "The learned potential PET-OMat-S 1.0 cooled 4 melts of about 100 atoms (starting temperature 2500 to 2800 K) at 68 to 77 K/ps, with its pressure corrected to DFT's, to 45% of their starting temperature, and then to 300 K in a few ps. VASP, in r²SCAN at one k-point, with collinear spin from a ferromagnetic start, then relaxed each glass's atoms and volume at 0 K. So fast a quench leaves more disorder than a real glass has, and the composition may really crystallise or unmix.", "cell": "Number 2 of 4. One cell's values scatter about the glass's.", "atoms_in_the_cell": {"B": 13, "Co": 7, "Fe": 77}, "structure": {"method": "A learned potential's quench, relaxed in r²SCAN by VASP.", "cubic_cell_side_angstrom": 10.235, "positions_angstrom": {"B": [[7.81, 6.46, 5.87], [5.8, 3.27, 0.31], [7.31, 5.6, 1.88], [9.4, 1.03, 5.87], [2.43, 8.76, 6.31], [4.46, 9.74, 4.05], [9.74, 10.02, 1.88], [9.45, 2.47, 9.32], [1.88, 1.86, 8.16], [0.13, 3.2, 3.95], [7.66, 9.83, 3.98], [5.51, 4.76, 4.52], [1.63, 3.31, 1.35]], "Co": [[9.99, 6.65, 3.47], [5.55, 1.3, 9.98], [2.98, 6.63, 9.11], [1.19, 4.79, 4.84], [8.49, 3.79, 8.25], [9.65, 5.47, 6.72], [2.12, 2.53, 3.23]], "Fe": [[4.77, 9.39, 6.18], [5.15, 1.24, 7.37], [3.68, 1.3, 5.09], [7.78, 10.04, 6.16], [0.71, 3.65, 8.27], [1.26, 2.11, 10.05], [2.2, 9.76, 4.35], [5.37, 7.06, 8.95], [3.44, 7.09, 6.88], [10.12, 1.37, 7.72], [7.79, 2.57, 0.4], [9.03, 4.83, 4.49], [0.32, 9.52, 6.35], [9.07, 6.36, 1.32], [0.8, 8.47, 2.5], [1.79, 5.37, 7.24], [9.12, 7.6, 7.23], [7.45, 9.88, 0.44], [9.55, 0.78, 0.13], [3.58, 2.9, 8.62], [6.74, 8.02, 6.96], [7.16, 4.48, 6.05], [4.31, 4.97, 7.6], [9.79, 3.19, 6.09], [2.35, 8.58, 0.18], [4.76, 4.92, 9.98], [4.89, 9.08, 0.32], [8.35, 3.86, 2.35], [2.48, 3.04, 6.38], [3.58, 8.62, 2.4], [8.69, 2.0, 4.27], [3.88, 0.88, 2.57], [1.01, 1.55, 5.07], [1.25, 7.87, 8.02], [7.36, 5.88, 7.93], [7.15, 6.06, 3.8], [3.65, 8.98, 8.28], [0.6, 4.62, 2.51], [3.65, 7.86, 4.72], [1.62, 0.33, 1.51], [6.18, 9.6, 8.53], [1.27, 6.5, 0.99], [3.34, 0.7, 9.65], [4.72, 6.31, 3.31], [4.31, 3.17, 3.68], [5.98, 2.05, 2.03], [2.21, 6.58, 3.34], [5.63, 4.51, 2.0], [2.52, 0.47, 6.95], [1.18, 10.08, 9.0], [1.09, 7.25, 5.45], [5.54, 6.37, 5.85], [3.04, 4.67, 2.2], [6.04, 0.95, 4.54], [6.23, 7.28, 1.47], [5.07, 3.25, 6.03], [7.44, 2.16, 6.39], [10.19, 2.05, 2.18], [9.82, 6.01, 9.12], [5.97, 9.75, 2.44], [8.04, 0.89, 2.37], [7.65, 1.33, 8.6], [10.01, 8.56, 0.25], [6.78, 3.26, 4.03], [6.17, 8.33, 4.33], [3.87, 6.66, 1.06], [3.44, 5.2, 5.16], [8.28, 8.46, 2.42], [3.7, 2.71, 0.96], [8.9, 9.5, 8.49], [7.29, 4.99, 10.21], [9.92, 4.05, 0.37], [2.22, 4.61, 9.96], [8.72, 8.03, 4.88], [9.82, 10.04, 3.99], [7.71, 7.62, 9.65], [6.13, 3.36, 8.41]]}}, "density": {"method": "The volume that VASP's r²SCAN gave after the learned potential's quench.", "known_error": "Against 31 measured amorphous metals it was 3% high on average, and its root-mean-square error in a change was 9%.", "g_per_cm3": 7.52}}